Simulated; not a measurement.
{"formula": "Sc3Ni2RhSn3", "space_group": "P-62m", "property": "orbital make-up of the electronic states", "method": {"name": "r²SCAN, with Löwdin's projections of the states", "program": "our DFT code", "known_error": "In our tests on 61 crystals, our DFT code and VASP agreed within 0.05 eV on a centre and 1 point on a share nine times in ten, but another choice of orbitals often changes a share by 10 to 60% of itself, and typically moves a centre by 0.1 eV, or by 0.3 for an early metal's d and 0.7 for a metal's p."}, "notes": ["Our DFT code projects the states on free atoms' orbitals, made orthogonal by Löwdin's method, and our own script averages over energy, so counts and shares are approximate.", "A shell's centre is the mean energy of the middle 80% of its filled states, over all its element's atoms, and its marks are the means around their 10% and 90% points. Its count includes its share of the bonds, so a formally empty shell has one too.", "Energies are from the Fermi level, and states are counted down to −12 eV, or −17 for Sc 3d, Sn 5s and Sn 5p. A shell may have gaps between its marks, so its centre is a mean and needn't be a level. Weight in a distant band can pull a mark far out, and the centre too.", "Densities of states are of both spins, and are converged to about 5%, except beside narrow peaks and in dips. Those at the Fermi level are averaged over about 0.1 eV, so beside a steep edge they take in its tail.", "The rest of the states lies in shells that aren't named, such as most elements' outer s, or in no orbital, as between the atoms. Most metals' empty p shells aren't projected on, so their neighbours' counts and shares take in part of that weight.", "The d shell of Sc is wide enough to take in part of the neighbours' states, so its weight in the filled states and at the Fermi level can be too high.", "These states are calculated without spin–orbit coupling, which would split Sn 5p."], "structure": {"cell": {"a": 7.312, "c": 3.507}, "sites": [["Sc", "3f", 0.3934, 0, 0], ["Ni", "2d", "1/3", "2/3", 0.5], ["Rh", "1a", 0, 0, 0], ["Sn", "3g", 0.719, 0, 0.5]], "relaxed_in": "r²SCAN", "starting_structure": "a calculated one from the Open Quantum Materials Database"}, "values": {"filled_shells": {"Sc 3d": {"electrons_per_atom": 1.9, "centre_eV": -2.05, "lower_mark_eV": -5.5, "upper_mark_eV": -0.3}, "Ni 3d": {"electrons_per_atom": 8.9, "centre_eV": -1.86, "lower_mark_eV": -2.7, "upper_mark_eV": -1.1}, "Rh 4d": {"electrons_per_atom": 8.5, "centre_eV": -2.82, "lower_mark_eV": -4.7, "upper_mark_eV": -1.2}, "Sn 5s": {"electrons_per_atom": 1.4, "centre_eV": -8.13, "lower_mark_eV": -9.6, "upper_mark_eV": -4.3}, "Sn 5p": {"electrons_per_atom": 3.1, "centre_eV": -3.16, "lower_mark_eV": -5.6, "upper_mark_eV": -0.8}}, "states_at_the_fermi_level_per_eV_per_atom": 0.36, "mean_states_per_eV_per_atom_in_ranges_from_the_fermi_level": {"−1.5 to 0 eV": 0.74, "−0.3 to 0 eV": 0.47, "0 to 0.3 eV": 0.29, "0 to 1.5 eV": 0.63}, "shares_at_the_fermi_level_percent": {"Sc 3d": 45, "Sn 5p": 17, "Ni 3d": 16, "Rh 4d": 6, "Sn 5s": 1, "the rest": 15}, "states_at_the_fermi_level_per_eV_per_atom_of_its_element": {"Sc 3d": 0.48, "Ni 3d": 0.27, "Rh 4d": 0.19, "Sn 5s": 0.008, "Sn 5p": 0.18}}, "ground_state": {"method": "r²SCAN", "program": "our DFT code", "energy_above_hull_meV_per_atom": 15, "magnetic_order": "none"}, "notes_on_the_results": {"notes": ["Within 1.5 eV of the Fermi level the density of states, per eV and atom and averaged over about 0.1 eV, is highest (1.46) at +1.35 eV. Within 1.5 eV of the Fermi level it is lowest (0.27) at +0.25 eV."]}, "run_times": {"this_property": ["Our DFT code, r²SCAN single point with density of states (9 atoms, 360 k-points, 2,299-point k-mesh for the density of states): 27 s on 16 vCPUs (AMD EPYC)."]}}